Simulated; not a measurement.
{"formula": "HfTi2Al", "space_group": "Cmcm", "property": "Bader charges", "method": {"name": "r²SCAN, with Bader's analysis of the density", "program": "our DFT code", "known_error": "In our tests on over 100 crystals, our DFT code's and VASP's mean charges of an element differed by 0.01 e in the median, and by about 0.3 e at most, in perchlorates, where our DFT code's match a calculation with all the electrons."}, "notes": ["A Bader charge is not an oxidation state: in a salt it's usually smaller, and in an alloy it also counts how the atoms share the space.", "Our own script averages the atoms' charges, and gives any maximum of the density on a bond between two like atoms of a non-metal or metalloid to those atoms.", "Electrons between the atoms, as in an electride, count as an atom's unless the density has a maximum there.", "The values leave out spin–orbit coupling."], "caution": "The crystal's structure or ground state is in some doubt; see the notes after the results.", "values": {"mean_charges_e": {"Hf": 0.11, "Ti": 0.52, "Al": -1.15}, "mean_basin_volumes_Å3": {"Hf": 20.9, "Ti": 14.6, "Al": 21.5}}, "structure": {"cell": {"a": 5.909, "b": 10.211, "c": 4.744}, "sites": [["Hf", "4c", 0, 0.166, 0.25], ["Ti", "8g", 0.2345, 0.4191, 0.25], ["Al", "4c", 0, 0.6664, 0.25]], "relaxed_in": "r²SCAN", "starting_structure": "a calculated one from the Open Quantum Materials Database"}, "ground_state": {"method": "r²SCAN", "program": "our DFT code", "energy_above_hull_meV_per_atom": 14, "magnetic_order": "antiferromagnetic", "kind_of_order_is_decided_in_this_method": false}, "notes_on_the_results": {"notes": ["The remaining notes are on the crystal's structure and ground state.", "The magnetic order is undecided, since the lowest states are too close to rank with confidence. Only some starts reach its moments, and DFT often gives such a metal moments that the real one lacks, so this one's may not be real."]}, "run_times": {"this_property": ["Our DFT code, r²SCAN single point with Bader charges (8 atoms, 672 k-points, spin-polarised): 67 s on 16 vCPUs (AMD EPYC)."]}}